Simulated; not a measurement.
{"formula": "BaSnS3", "space_group": "Pnma", "property": "point defect", "of": {"defect": "Sn vacancy"}, "method": {"name": "r²SCAN+rVV10 supercell at one k-point, searched from several starting structures in PBEsol, corrected for its size, and set against HSE06's band edges", "program": "VASP 6.6.1, with our DFT code for the band edges and the permittivity, and pydefect 0.10.1 for the correction"}, "notes": ["Charges from +2 to −4 were calculated, in a supercell of 80 atoms whose images lie 11.6 Å apart. There, at one mean-value k-point, away from Γ, VASP relaxed 57 defect structures with PBEsol, and then, with r²SCAN+rVV10, the best at each charge that the defect held. A relaxation stops, often at its first step in the second functional, once it is predicted to gain under 4 meV more in the first or 8 meV in the second, and that gain is counted. One that runs out of steps may have up to 50 meV left. The size correction (after Kumagai and Oba) uses a static permittivity of 12 to 20 by axis.", "The remaining notes are on the crystal's structure and ground state.", "The gap in r²SCAN+rVV10 is typically 20 to 30% too narrow, by our tests."], "caution": "Some of these results are doubtful; see the notes after them.", "structure": {"cell": {"a": 8.533, "b": 3.933, "c": 14.56}, "sites": [["Ba", "4c", 0.0775, 0.25, 0.174], ["Sn", "4c", 0.3322, 0.25, 0.9427], ["S", "4c", 0.21, 0.25, 0.7903], ["S", "4c", 0.3387, 0.25, 0.5025], ["S", "4c", 0.4719, 0.25, 0.1011]], "relaxed_in": "r²SCAN+rVV10", "starting_structure": "a calculated one from the Materials Project"}, "values": {"host_band_gap_eV": 1.69, "stable_charges": [2, 0, -2], "transition_levels": [{"charges": "+2/0", "above_valence_band_eV": 0.86, "below_conduction_band_eV": 0.82}, {"charges": "0/-2", "above_valence_band_eV": 1.49, "below_conduction_band_eV": 0.2}], "formation_energy_with_fermi_level_at_valence_band_top_eV": {"+2": -0.1, "0": 1.63, "-1": 3.38, "-2": 4.61, "-3": 7.03, "-4": 8.63}, "formation_energy_with_fermi_level_in_mid_gap_eV": 1.59, "growth_for_these_energies": {"favours_the_defect": "most", "chemical_potentials_from_elements_at_0_K_eV": {"Sn": -1.58}, "in_equilibrium_with": ["solid BaS₃ from the Materials Project"]}, "opposite_growth": {"chemical_potentials_from_elements_at_0_K_eV": {"Sn": -0.36}, "in_equilibrium_with": ["solid BaSn₂S₃ from the Materials Project"], "adds_to_formation_energy_eV": 1.22}}, "ground_state": {"method": "r²SCAN+rVV10", "program": "our DFT code", "energy_above_hull_meV_per_atom": 0, "magnetic_order": "none"}, "notes_on_the_results": {"notes": ["Aligned by the mean electrostatic potential, HSE06's valence-band top lies 0.37 eV below r²SCAN+rVV10's, and its conduction-band bottom 0.16 eV above r²SCAN+rVV10's, whose gap is 1.16 eV with the supercell's settings. These values leave out spin–orbit coupling, which hardly changes the ground state's gap. Unless it is said below, a deep level stays put while those edges move, so its depth changes by that edge's shift.", "The level (+2/0) takes more than one electron at once (negative U), and there the charge +1 lies 0.24 eV higher with its electron self-trapped (and its self-interaction taken out). The level (0/−2) takes more than one electron at once (negative U), and there the charge −1 lies 0.27 eV higher.", "At a charge of −2, its 6 nearest S (at first 2.45 to 2.66 Å away) move by up to 0.6 Å outwards and 0.1 Å inwards, and two S have formed a bond of 2.12 Å. At a charge of 0, one S atom nearby moves 2.5 Å, into the empty site, and then has 2 S at 2.10 Å. At a charge of +2, one S atom nearby moves 3.1 Å, into the empty site, and then has 2 S at 2.07 Å, and 5 atoms have between them formed 3 S–S bonds of 2.07 to 2.09 Å.", "At a charge of −4 it or the atoms near it can rearrange, but the best such structure that was found misses being stable by 0.66 eV where it comes nearest: its 6 nearest S (at first 2.45 to 2.66 Å away) move by 0.1 to 0.4 Å outwards.", "The following capture's numbers are only for information, and aren't settled, since one of its two states is never stable. At a charge of +1 the defect can capture a hole from the valence-band top, which frees 1.11 eV. The atoms then move, by 4.0 amu^½ Å in mass-weighted distance, and give 0.59 eV to phonons, so the emission peaks at 0.52 eV. Of that relaxation, 0.17 eV is the correction for the cell's size, mostly for the ions' polarisation beyond it. The motion and its forces are only those within the cell. By the forces that set off that motion, the phonons' mean energy is 23 meV, and so the Huang–Rhys factor is 25. That makes the band 0.28 eV wide at half its height in the cold, and 0.42 eV at 300 K. The two states' parabolas cross 0.11 eV up, which is the classical barrier to capture without light. Any error in HSE06's gap passes into these energies. This capture is at the level (+2/+1), 1.11 eV above the valence-band top and 0.58 eV below the conduction-band bottom. That isn't among the levels above, since the state at a charge of +1 misses being stable by 0.24 eV where it comes nearest. In that state the electron traps itself. 33% of its orbital is on one Sn, with 42% in all on four S nearby. The Sn's 5 bonds to S, of 2.39 to 2.68 Å, lengthen by between 0.07 and 0.24 Å. The Sn moves 0.22 Å relative to those neighbours.", "At a charge of −2 or above, the vacancy's holes can bond the anions around it in many ways. So further starting structures brought those anions together, or moved one towards the empty site. The most promising new structures, if any, were also relaxed in r²SCAN+rVV10, and count where it finds them clearly lower. A still lower one isn't ruled out. That near the conduction-band bottom, and at so high a charge, (0/−2) may not lie in the gap at all, given the error of the correction for the cell's size.", "With the Fermi level at the valence-band top, the formation energy is 1.01 eV at a charge of +1. By these runs that charge is never stable.", "With the Fermi level less than 0.05 eV above the valence-band top its energy is below zero, so it would form until it had pushed the Fermi level back.", "The size correction reaches 2.2 eV, so the energy at a charge of −4 is less sure. Only the nearest neighbours are listed, so longer bonds may be left out."], "on_the_method": {"known_error": "This sort of defect wasn't checked systematically, but donors' levels deeper than 0.1 eV were 0.4 eV from measured ones on average, and anion vacancies' 0.6 eV; formation energies were 0.5 eV off for Schottky and Frenkel pairs, nearly all in halides, and a like calculation of neutral oxygen vacancies was 0.8 eV off."}}, "run_times": {"this_property": ["Our DFT code, r²SCAN single point, 2 runs (20 atoms): 16 s (20 k-points) and 21 s (84 k-points) on 4 vCPUs (AMD EPYC).", "Our DFT code, r²SCAN single point with band energies, 2 runs (20 atoms, 20 k-points): 7 s (bands at 25 k-points) and 12 s (bands at 46 k-points) on 16 vCPUs (AMD EPYC).", "Our DFT code, r²SCAN single point with band energies (20 atoms, 20 k-points, bands at 7 k-points): 9 s on 4 vCPUs (AMD EPYC).", "Our DFT code, HSE06 single point with band energies (20 atoms, 32 k-points, bands at 4 k-points): 2.7 min on 32 vCPUs (AMD EPYC).", "Our DFT code, r²SCAN single point with band energies (20 atoms, 42 k-points, bands at 4 k-points): 19 s on 4 vCPUs (AMD EPYC).", "Our DFT code, r²SCAN DFPT Γ-point phonons, permittivity and Born charges with their ground state (20 atoms, 48 k-points, further k-points of its own for the field's response): 87 s on 16 vCPUs (AMD EPYC).", "pydefect, finite-size charge corrections, 58 runs: 2 to 7 s each on 4 vCPUs, summing to 2.7 min.", "Its runs, timed or not, include those on the perfect crystal, and any on an element, but not those behind its hull of competing phases."]}}